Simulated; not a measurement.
{"formula": "MgPd4PtSb", "space_group": "P4/mmm", "property": "relaxed structure and formation energy", "method": {"name": "r²SCAN", "program": "our DFT code", "known_error": "On alloys and other crystals with few anions or none in our tests, it missed measured formation enthalpies by 0.05 eV per atom and volumes by 1.5% on average. Its competing phases and elements may have used any of our builds. Put on one zero, their energies agreed within 0.13 meV per atom in nine of ten, but about one magnetic run in fifty ended in another state."}, "notes": ["A learned potential took the relaxation's first steps, and DFT finished it. No distortion of lower symmetry was looked for, except any that an order of spins or orbitals brings, so the crystal may be unstable against one.", "The values with spin–orbit coupling rest on a further run, with no atom moved. All the others leave it out. In our tests on six compounds, our DFT code and VASP differed by 0.01 eV per atom on average in the coupling's effect on the formation energy.", "The hull is built from a list of measured and predicted phases of these elements, in the same method. Most of those were relaxed by a learned potential and then loosely by DFT, which in a few left the potential's cell as it was.", "In our tests the cohesive energies of 22 transition metals missed by 0.4 eV per atom on average, and a compound carries its elements' errors in proportion.", "The states at the Fermi level are averaged over about 0.1 eV.", "Our list of phases has no other structure of this formula, so none was compared."], "structure": {"cell": {"a": 4.004, "c": 7.364}, "sites": [["Mg", "1a", 0, 0, 0], ["Pd", "4i", 0, 0.5, 0.2649], ["Pt", "1c", 0.5, 0.5, 0], ["Sb", "1d", 0.5, 0.5, 0.5]], "relaxed_in": "r²SCAN", "before_relaxation": {"source": "a calculated one from the Open Quantum Materials Database", "space_group": "P4/mmm", "cell": {"a": 4.013, "c": 7.47}, "sites": [["Mg", "1a", 0, 0, 0], ["Pd", "4i", 0, 0.5, 0.2645], ["Pt", "1c", 0.5, 0.5, 0], ["Sb", "1d", 0.5, 0.5, 0.5]]}}, "values": {"formation_energy_eV_per_atom": -0.52, "energy_above_hull_meV_per_atom": 12, "cohesive_energy_eV_per_atom": 4.28, "band_gap_eV": 0.0, "states_at_fermi_level_per_eV_per_atom": 0.27, "unenhanced_sommerfeld_coefficient_mJ_per_K2_per_mol_of_atoms": 0.65, "density_g_per_cm3": 10.79, "volume_Å3_per_atom": 16.86, "magnetic_order": "none", "formation_energy_with_spin_orbit_eV_per_atom": -0.507, "band_gap_with_spin_orbit_eV": 0.0, "states_at_fermi_level_with_spin_orbit_per_eV_per_atom": 0.3, "dimensions_of_bonding": 3, "is_polar": false, "nearest_neighbours_Å": {"Pd–Sb": 2.65, "Mg–Pd": 2.79, "Pd–Pt": 2.79}, "neighbours": {"Mg": "8 Pd at 2.79 Å and 4 Pt at 2.83 Å [cuboctahedron]", "Pd": "2 Sb at 2.65 Å, 2 Mg at 2.79 Å, 2 Pt at 2.79 Å and 4 Pd at 2.83 Å", "Pt": "8 Pd at 2.79 Å and 4 Mg at 2.83 Å [cuboctahedron]", "Sb": "8 Pd at 2.65 Å [cube]"}, "shortest_distances_of_other_pairs_Å": {"Pt–Sb": 3.68}, "lowest_mixture_of_other_formulas": [{"formula": "MgPd5Sb", "space_group": "P4/mmm", "share_of_atoms": 0.4, "formation_energy_eV_per_atom": -0.508, "structure_is_by_analogy": true}, {"formula": "Pd20Sb7", "space_group": "R-3", "share_of_atoms": 0.257, "formation_energy_eV_per_atom": -0.439, "structure_is_from": "the Materials Project"}, {"formula": "MgPt3", "space_group": "Pm-3m", "share_of_atoms": 0.191, "formation_energy_eV_per_atom": -0.625, "structure_is_from": "the Materials Project"}, {"formula": "Mg2Pd5Sb", "space_group": "Pbam", "share_of_atoms": 0.152, "formation_energy_eV_per_atom": -0.639, "structure_is_from": "Alexandria"}], "energy_above_that_mixture_meV_per_atom": 12}, "notes_on_the_results": {"notes": ["The formation energy is relative to hcp Mg, fcc Pd (ferromagnetic in r²SCAN, unlike the real metal; the moments lower that metal by about 10 meV per Pd atom), fcc Pt and rhombohedral Sb.", "No lower state came from starting with parallel spins."]}, "run_times": {"relaxation_and_ground_state": ["The learned potential PET-MAD, first guess at the structure, which DFT may not use (7 atoms): 11 s on 4 vCPUs (AMD EPYC).", "Our DFT code, r²SCAN single point, 5 runs (7 atoms): from 7 s (72 k-points, spin-polarised) to 16 s (720 k-points) on 4 vCPUs (AMD EPYC), summing to 59 s.", "Our DFT code, r²SCAN relaxation (7 atoms, 405 k-points, 5 steps): 20 s on 4 vCPUs (AMD EPYC).", "Our DFT code, r²SCAN single point with band energies (7 atoms, 384 k-points, bands at 175 k-points): 19 s on 4 vCPUs (AMD EPYC).", "Our DFT code, r²SCAN single point with density of states (7 atoms, 144 k-points, 1,152-point k-mesh for the density of states): 10 s on 4 vCPUs (AMD EPYC).", "Our DFT code, r²SCAN+SOC single point with density of states (7 atoms, 144 k-points, 1,152-point k-mesh for the density of states): 14 s on 16 vCPUs (AMD EPYC).", "Together these used 12 vCPU-minutes."]}}